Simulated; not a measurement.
{"property": "adsorption energy", "adsorbate": "Ti(OEt)4", "adsorbate_name": "tetraethoxotitanium", "adsorbate_formula": "C8H20O4Ti", "surface": "α-cristobalite SiO₂(101) with 4.9 single silanols per nm²", "series": ["Adsorption of compounds of Ti on α-cristobalite SiO₂(101) with 4.9 single silanols per nm², changing the ligands", "Adsorption of the compounds M(OEt)4 on α-cristobalite SiO₂(101) with 4.9 single silanols per nm², changing the central atom M", "Adsorption of Ti(OEt)4 on the metals, nitrides and oxides that meet in selective deposition, changing the surface"], "definition": "The energy of the slab with one adsorbate, less those of the relaxed clean slab and the free adsorbate, so that a negative one means binding. It has no zero-point, thermal or spin–orbit term.", "method": "Plane-wave PAW DFT, with a dipole correction and Gaussian smearing of 0.01 eV, extrapolated to none. r²SCAN+rVV10 relaxed the slabs at a cutoff of 570 eV with the Γ point. rev-vdW-DF2, RPBE-D3, HSE06-D3 and ωB97M-V are self-consistent single points on those structures, at 510 eV (570 for ωB97M-V). D3 is the dftd3 library's, with zero damping for RPBE and Becke–Johnson damping for HSE06. The free adsorbate is in a box, at Γ, relaxed from a conformer that the learned potential OrbMol chose. The DFT code's cutoffs are the middle of a smooth edge, and its single points have its search for lower electronic states. The slab's runs have no spin, and that with the adsorbate was tested for a magnetic state.", "slab": "The slab was cut from the bulk crystal, with two sheets of tetrahedra. Its lowest layers are held at the bulk's places, and their cut bonds are capped with H. Its top was annealed with the learned potential PET-MAD-S 1.6, and r²SCAN+rVV10 then chose among several forms. Its cell has 64 O, 32 Si and 16 H, and one adsorbate on one side, which is 0.61 per nm².", "search": "The learned potential PET-MAD with D3 and another learned potential proposed poses from 240 starts and 48 further moves. DFT took a few steps in 10 trials, and went on to relax 4. The search was for the whole molecule, and didn't look for its reactions, whose products may lie much lower. Starts were put in contact, so a barrier may lie between the gas and a structure here.", "known_errors": "Against 14 measured energies of small molecules on hydroxylated silica, r²SCAN+rVV10 failed our check. It missed them by 0.51 eV on average (95% of their mean), mostly binding too strongly, and changes between like cases by 0.30 eV (326%). The other methods' errors in the energies were 83% in rev-vdW-DF2, 78% in RPBE-D3, 101% in HSE06-D3 and 93% in ωB97M-V. All but one of those cases set a powder against the best site of a small patch of glass, which has deep hollows and strained Si. They leave out additions across a Si–O bond, by a rule made after the first results. On quartz, the one crystal, r²SCAN+rVV10's error was 5%. None of those adsorbates had Ti. In 76 adsorptions of molecules on silicon and, less often, its oxide and nitride, mostly weak ones, the mean differences from our values corrected to CCSD(T) were 8% (0.05 eV) for r²SCAN+rVV10, 10% for rev-vdW-DF2, 12% for ωB97M-V, 15% for RPBE-D3 and 17% for HSE06-D3. In 70 random cases, two searches that were at least as thorough as this one differed by over 0.05 eV in five (by up to 1.2 eV, or about 50%), and in a sixth only one of them found a minimum with the molecule whole. So a lower structure is missed in a few per cent or more. In 25 cases, 1.3 to 2 times the area moved the energy by 0.02 eV on average (1%), and 0.19 at most. In 27 cases on nine crystalline faces, a slab half as thick again moved it by 0.01 eV on average (1%) and 0.08 at most, but on rutile TiO₂(110) the thickness moved it by up to 0.3 eV (12%).", "notes": ["The energies count from a single molecule, but its vapour can be largely dimers or larger clusters, from which it would bind less strongly."], "adsorption_energy_eV": {"r²SCAN+rVV10": -1.42, "rev-vdW-DF2": -1.23, "RPBE-D3": -1.19, "HSE06-D3": -1.41, "ωB97M-V": -1.4}, "agreement": "The 5 functionals agree on the sign. They span 0.23 eV, or 16% of r²SCAN+rVV10's value.", "log10_of_the_desorption_rate_per_s": {"about": "Only an estimate, which takes the binding energy for the barrier. Its prefactor of 1e16 per second is assumed, and could be off by two or three powers of ten. Each 0.1 eV of error in the energy is about another, and r²SCAN+rVV10 mostly binds too strongly, so the true rate is probably higher, and may lie outside the range. A reaction may come first.", "150 °C": {"r²SCAN+rVV10": -1, "range_over_the_functionals": [-1, 2]}, "300 °C": {"r²SCAN+rVV10": 4, "range_over_the_functionals": [4, 6]}}, "in_r²SCAN+rVV10": {"geometry": {"about": "A bond here is a distance within 0.4 Å of the sum of two covalent radii, or 0.3 Å with H.", "binding": "Its Ti is bonded to 1 O of the surface. It accepts 2 hydrogen bonds.", "bonds_to_the_surface": {"adsorbate Ti (which had bonds to 4 O) to surface O (which had bonds to 1 H and 1 Si)": {"ang": [2.43], "bond_index_ICOBI": [0.14]}}, "hydrogen_bonds_ang": [{"surface O–H···O": 1.66}, {"surface O–H···O": 1.83}], "height_of_its_lowest_C_over_the_outermost_O_ang": 0.92, "its_most_changed_bonds_free_and_adsorbed_ang": {"Ti–O": [[1.804, 1.892], [1.808, 1.848], [1.811, 1.792], [1.8, 1.802]], "C–O": [[1.406, 1.432], [1.406, 1.431], [1.404, 1.414], [1.408, 1.415]]}, "largest_move_in_the_slab_but_for_H_ang": {"O": 0.28}, "shortest_distance_to_its_periodic_images_ang": 4.33}, "parts_of_the_energy_eV": {"straining_the_slab": 0.23, "straining_the_adsorbate": 0.41, "between_its_periodic_images_without_the_slab": -0.01, "joining_the_two_in_those_shapes": -2.05}, "rVV10's_term_within_the_whole_eV": -0.6, "bader_charges_e": {"net_on_the_adsorbate's_atoms": 0.06, "at_its_closest_bonds_before_and_after": {"adsorbate Ti (which had bonds to 4 O)": [2.26, 2.27], "surface O (which had bonds to 1 H and 1 Si)": [-1.45, -1.46]}}, "dipole_of_the_free_adsorbate_debye": 0.51, "shift_of_the_vacuum_level_on_adsorption_eV": -0.23, "other_relaxed_structures": [{"binding": "No atom of it is within bonding distance of the surface. It accepts 3 hydrogen bonds.", "energy_from_the_same_zero_eV": -1.38}], "structure": {"about": "In Å, from the slab's nearest atom, with z along the outward normal.", "cell_ang": [[12.857, 0.0, 0.0], [-2.052, 12.692, 0.0], [0.0, 0.0, 32.0]], "adsorbate": ["Ti 1.92 1.26 1.76", "C 0.09 -2.53 1.22", "C 0.65 -1.38 2.03", "O 1.13 -0.35 1.16", "H -0.76 -2.21 0.62", "H 0.85 -2.93 0.55", "H -0.24 -3.33 1.88", "H -0.11 -0.97 2.70", "H 1.49 -1.73 2.65", "C 5.82 1.25 1.59", "C 4.77 0.36 2.22", "O 3.57 1.06 2.44", "H 6.75 0.70 1.45", "H 6.02 2.12 2.22", "H 5.49 1.61 0.61", "H 4.58 -0.51 1.57", "H 5.12 -0.02 3.19", "C -1.49 1.77 2.66", "C -0.28 2.39 3.34", "O 0.87 1.59 3.19", "H -1.73 0.79 3.09", "H -1.32 1.64 1.59", "H -2.36 2.42 2.79", "H -0.08 3.38 2.91", "H -0.47 2.51 4.41", "C 2.15 5.13 1.41", "C 2.53 3.90 0.62", "O 1.60 2.84 0.84", "H 1.14 5.46 1.15", "H 2.85 5.94 1.18", "H 2.18 4.93 2.48", "H 2.53 4.12 -0.45", "H 3.54 3.57 0.89"], "nearest_atoms_of_the_slab": ["H 0.00 0.00 0.00", "H 0.00 3.40 0.17", "H 2.68 -0.28 -0.28", "O 3.03 0.62 -0.30", "O 3.23 5.67 -2.39", "O 0.71 5.53 -1.68", "O 4.44 2.33 -1.68", "O -0.65 0.31 -0.67", "O 1.85 2.15 -2.13", "O 3.27 -2.78 -0.68", "O -0.77 3.85 -0.25", "O 4.99 6.72 -0.67", "O -0.97 -4.05 -1.68", "H 4.18 -2.73 -0.35", "O 0.19 -1.69 -2.24", "Si 3.18 1.33 -1.77", "O 1.54 -3.87 -2.39", "H -3.24 3.35 -0.27", "Si 1.76 6.29 -2.64", "Si 0.07 -3.25 -2.63", "Si -0.70 -0.33 -2.14", "Si -0.54 4.50 -1.71", "Si 4.78 6.04 -2.14", "O 6.51 -2.58 -0.33", "O 6.96 2.47 -2.38", "H 5.90 6.69 -0.34", "Si 3.08 -3.47 -2.15", "Si 5.50 3.10 -2.63"]}}, "orbital_levels_from_the_vacuum_eV": {"about": "A thin slab's edges differ from a thick crystal's, and may be those of either face. An empty level within 1.2 eV of the vacuum is left out.", "r²SCAN+rVV10": {"clean_slab_over_the_whole_zone": {"highest_filled": -8.31, "lowest_empty": -1.59}, "free_adsorbate": {"highest_filled": -6.29, "lowest_empty": -1.61}, "with_the_adsorbate_on_the_mesh": {"highest_filled": -6.69, "lowest_empty": -2.24, "shares_of_those_on_the_adsorbate": [0.99, 0.97]}}, "HSE06": {"clean_slab_over_the_whole_zone": {"highest_filled": -9.17, "lowest_empty": -1.4}, "free_adsorbate": {"highest_filled": -7.09}, "with_the_adsorbate_on_the_mesh": {"highest_filled": -7.49, "lowest_empty": -1.75, "shares_of_those_on_the_adsorbate": [0.99, 0.97]}}}, "runs_below": "They are those on the slab with its adsorbate, and any that ran out of memory. The references' had like inputs, and are left out with their warnings. The first steps were stopped after six on purpose, which the DFT code can call a failure.", "run_times": ["relaxations with a learned potential, and not DFT (145 atoms): 58 s on one shared H100.", "search for poses with the learned potential PET-MAD-S 1.6.0 and D3 (145 atoms): 2,347 s on 16 vCPUs (AMD EPYC).", "r²SCAN+rVV10 first steps from several poses in the DFT code, 3 runs (145 atoms): 309 to 616 s each on 8 vCPUs (AMD EPYC).", "r²SCAN+rVV10 relaxation, 4 runs (145 atoms): 232 to 623 s each on 8 vCPUs (AMD EPYC, Intel Xeon).", "run in the DFT code that needed more memory, 2 runs: 148 to 216 s each on 8 vCPUs (AMD EPYC).", "r²SCAN+rVV10 single point, 2 runs (145 atoms): 136 to 244 s each on 16 vCPUs (AMD EPYC).", "rev-vdW-DF2 and RPBE single points (145 atoms): 68 s on 8 vCPUs (AMD EPYC).", "HSE06 single point (145 atoms): 13 s on one H200.", "ωB97M-V single point (145 atoms): 24 s on one H200."]}